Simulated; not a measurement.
{"material": "amorphous B₅₀Si₅₀ oxynitride with 15% N", "nominal_atomic_percent": {"B": 19.03, "N": 9.29, "O": 52.65, "Si": 19.03}, "how_its_cells_were_made": "The learned potential PET-MAD-S 1.6 cooled 6 melts of about 100 atoms (starting temperature 3800 to 4500 K) at 100 to 120 K/ps, with its pressure corrected to DFT's, to 45% of their starting temperature, and then to 300 K in a few ps. VASP, in r²SCAN+rVV10 without spin, then relaxed each glass's atoms and volume at 0 K. Springs kept the hot anions from pairing. So fast a quench leaves more disorder than a real glass has, and the composition may really crystallise or unmix.", "caution": "Some of these results are doubtful; see the notes after them.", "cells": 6, "density": {"method": "The volume that VASP's r²SCAN+rVV10 gave after the learned potential's quench.", "known_error": "It was 4% from the measured density (root mean square) in 45 oxide glasses and dense films.", "caution": "Some of these results are doubtful; see the notes after them.", "g_per_cm3": 2.17, "notes_on_the_results": {"caution": ["In cell 6, 9.7% of the volume lies over 2.2 Å from any atom, where another cell of this glass has 1%. Such holes can put the density, the conductivity and the dielectric constants far under a dense film's."]}}, "thermal_conductivity": {"method": "Calculated by the harmonic theory of Allen and Feldman, in r²SCAN+rVV10 without spin, by our plane-wave PAW DFT code. That relaxed each cell's atoms again at its volume, to 0.003 eV/Å, and found its force constants by perturbation theory, at 500 eV and Γ. They were interpolated to 4×4×4 wavevectors, with the long-ranged forces of the Born charges. A mode's diffusivity sums its couplings to the others by the heat flux, and we gave that sum's delta function a Gaussian's standard deviation of 1.7 to 1.9 meV, which is four spacings of the lower half of the modes. The modes have Bose–Einstein statistics, and the structure is frozen at every temperature. Anharmonicity, the long free paths of sound waves, any electrons' heat and a film's interfaces are left out.", "known_error": "It usually reads low, and it failed its check on films. For about 55 bulk oxide glasses at room temperature, it gave a median 0.8 of the measured value, and 0.65 to 1.1 for eight in ten. About a quarter of those were measured as diffusivities, which we multiplied by our own heat capacities. For 19 oxide and nitride films the median was 0.8 too, but that range was 0.5 to 1.6, and it predicted the changes between one laboratory's films no better than assuming none. In–Zn and In–Ga–Zn oxides read 0.45 to 0.75, and no oxide of Hf or Zr could be checked. Other temperatures are nearly unchecked, and the cold values can be much lower still, as Si₃N₄'s was at 100 K.", "numerical_tests": "In tests on three to fourteen oxide cells each, other k-points, a higher cutoff or HSE06 moved the value at 300 K by under 2%. Twice the atoms moved Al₂O₃'s by 2%, and SiO₂'s by −1 ± 8%. VASP's force constants, with our own sum, agreed within 3% in two cells.", "cautions": ["Some of these results are doubtful; see the notes after them."], "at_300_k_w_per_m_k": 0.772, "its_standard_error_over_the_cells": 0.04, "by_cell_at_300_k_w_per_m_k": {"1": 0.777, "2": 0.778, "3": 0.877, "4": 0.851, "5": 0.648, "6": 0.703}, "thermal_diffusivity_at_300_k_mm2_per_s": 0.449, "by_temperature_w_per_m_k": {"100 K": 0.368, "150 K": 0.515, "200 K": 0.624, "250 K": 0.707, "300 K": 0.772, "400 K": 0.866, "500 K": 0.93, "600 K": 0.973}, "notes_on_the_results": {"cautions": ["In cell 5, some interpolated modes away from Γ are imaginary, and are left out."]}}, "minimum_thermal_conductivity": {"method": "Cahill and Pohl's formula, for comparison, with the speeds of sound from Voigt's averages of VASP's r²SCAN+rVV10 elastic constants. For those a learned potential proposed how the ions follow a strain.", "known_error": "For about 75 oxides and nitrides, the value at 300 K was a median 1.0 times the measured one, and 0.7 to 1.6 for eight in ten. Such cells' Young's moduli average about a fifth under the measured ones, so the speeds are probably a tenth low.", "longitudinal_and_transverse_speeds_km_per_s": [5.58, 3.27], "at_300_k_w_per_m_k": 1.1, "at_high_temperature_w_per_m_k": 1.2}, "thermodynamics": {"method": "Our harmonic sums over the same r²SCAN+rVV10 modes of our DFT code, at constant volume.", "known_error": "They weren't checked against measurements. They leave out anharmonicity, expansion, the glass transition and the configurational entropy.", "heat_capacity_j_per_g_k": {"100 K": 0.282, "150 K": 0.435, "200 K": 0.571, "250 K": 0.69, "300 K": 0.793, "400 K": 0.958, "500 K": 1.08, "600 K": 1.16}, "vibrational_entropy_at_300_k_j_per_k_and_mole_of_atoms": 13.1, "zero_point_energy_mev_per_atom": 118.0}, "vibrations": {"method": "Our sums over the same harmonic r²SCAN+rVV10 modes and Allen–Feldman diffusivities of our DFT code, with the cells pooled. A participation ratio is 1 where all atoms share a mode's energy equally.", "known_error": "They weren't checked against measurements. In four cells of various glasses, VASP's wavenumbers agreed within about 5 cm⁻¹ (root mean square). So small a cell describes the lowest band poorly, and overstates a localised mode's participation ratio.", "columns": ["per cent of the modes", "their mean diffusivity in mm²/s", "per cent of the conductivity at 300 K", "their mean participation ratio at Γ", "per cent of the infrared intensity at Γ, by the Born charges of every cell"], "by_wavenumber_per_cm": {"0 to 100": [6.3, 0.75, 18.9, 0.42, 0.0], "100 to 200": [10.7, 0.584, 24.6, 0.41, 0.1], "200 to 300": [9.5, 0.521, 18.0, 0.42, 0.4], "300 to 400": [10.1, 0.458, 15.1, 0.43, 2.0], "400 to 500": [9.8, 0.334, 9.3, 0.39, 4.3], "500 to 600": [6.6, 0.273, 4.3, 0.36, 3.2], "600 to 700": [8.2, 0.233, 3.6, 0.24, 3.9], "700 to 800": [5.9, 0.297, 2.7, 0.29, 3.3], "800 to 900": [5.4, 0.196, 1.3, 0.23, 6.7], "900 to 1000": [4.9, 0.134, 0.6, 0.16, 8.6], "1000 to 1100": [5.7, 0.14, 0.5, 0.16, 14.2], "1100 to 1200": [4.4, 0.183, 0.4, 0.13, 12.2], "1200 to 1300": [3.4, 0.132, 0.2, 0.11, 10.1], "1300 to 1400": [4.5, 0.244, 0.3, 0.14, 16.7], "1400 to 1500": [3.1, 0.311, 0.2, 0.13, 8.0], "1500 to 1600": [0.6, 0.261, 0.0, 0.06, 2.1], "1600 to 1700": [0.2, 0.072, 0.0, 0.03, 0.7], "1800 to 1900": [0.1, 0.017, 0.0, 0.02, 0.2], "1900 to 2000": [0.3, 0.041, 0.0, 0.02, 1.5], "2000 to 2100": [0.3, 0.09, 0.0, 0.03, 1.7]}}, "dielectric_response": {"method": "Perturbation theory in r²SCAN+rVV10 by our DFT code, on a shifted 2×2×2 mesh, with the ions' part from the harmonic modes at Γ. One soft mode can dominate that part in a cell, so these are medians over every cell.", "known_error": "These weren't themselves checked against measurements. In 356 oxide cells both constants were a median 2% above those of a method in VASP, whose static constant erred by about 25% against measured oxides. That one was 1.6 to 1.8 times too high for five of nine films with much La or Zr, and only 0.4 to 0.6 of the four highest measured constants, those of Nb₂O₅, SrTa₂O₆, LaLuO₃ and a bismuth borate.", "electronic_dielectric_constant": 2.38, "static_dielectric_constant": 4.1, "mean_born_charges_e": {"B": 2.19, "N": -1.91, "O": -1.63, "Si": 3.26}}, "notes_on_the_results": {"caution": ["In these cells, as last relaxed in r²SCAN+rVV10 by our DFT code, boron has only two neighbours within 2 Å at 11 of 114 sites. The learned potential's fast quench often leaves such atoms, which a real glass needn't have. In r²SCAN+rVV10, cells with them typically have a harmonic mode at 1,800 to 2,100 cm⁻¹, which cells without them lack."]}, "run_times": ["r²SCAN+rVV10 relaxation, perturbation theory with a field and Allen–Feldman sums in our DFT code, 6 runs (100 to 102 atoms): 347 to 662 s each on 16 vCPUs (AMD EPYC)."]}